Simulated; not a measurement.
{"formula": "SrSeO3", "space_group": "P2_1/m", "property": "phonon spectrum", "method": {"name": "harmonic phonons by finite displacements in r²SCAN", "program": "Our DFT code for the forces and phonopy 4.13 for the interpolation, with our own scripts for the force constants and sums", "known_error": "In our tests of r²SCAN, 11 of 136 crystals with a measured structure had an imaginary mode, and in 7 crystals whose lowest mode was at 20i to 73i cm⁻¹, VASP's lay within 9 cm⁻¹ of it."}, "notes": ["The force constants are from frozen waves at 10 distinct wavevectors, on a superlattice that is at least 13 Å across.", "The LO–TO splitting is from Born charges and ε∞ found by perturbation theory in our DFT code with r²SCAN.", "The optical frequencies at Γ are without the shift of the longitudinal modes.", "The zone's boundary is listed only where a wave doubles the cell.", "The dispersion's lines are in the reciprocal axes of the conventional cell, and run from Γ up to the wave that doubles the primitive cell. A point with * is interpolated, which is least sure for the lowest branches, and can make a real mode imaginary. At ζ = 0 the longitudinal modes have their shift for that direction.", "A negative frequency is an imaginary one.", "Wavevectors q are in the reciprocal axes of the conventional cell.", "The remaining notes are on the crystal's structure and ground state.", "The gap in r²SCAN is typically 20 to 30% too narrow, by our tests."], "caution": "Some of these results are doubtful; see the notes after them.", "values": {"has_imaginary_modes": true, "most_imaginary_frequency_cm-1": -41, "most_imaginary_at": "q = (1/2, 0, 0)", "highest_frequency_cm-1": 823, "optical_frequencies_at_gamma_cm-1": [66, 85, 87, 110, 113, 126, 136, 156, 158, 160, 175, 189, 214, 216, 229, 359, 372, 392, 401, 438, 458, 705, 725, 739, 743, 796, 809], "highest_longitudinal_frequency_at_gamma_cm-1": 823, "frequencies_at_zone_boundary_cm-1": {"q = (1/2, 0, 0)": [-41, 73, 95, 97, 99, 102, 123, 135, 140, 148, 155, 160, 166, 180, 192, 196, 198, 204, 363, 372, 398, 418, 450, 478, 724, 725, 742, 787, 812, 814], "q = (0, 0, 1/2)": [42, 46, 54, 68, 91, 98, 103, 121, 124, 141, 146, 166, 171, 174, 185, 212, 218, 243, 362, 370, 397, 397, 464, 476, 710, 734, 743, 746, 809, 817], "q = (1/2, 0, 1/2)": [42, 60, 82, 91, 102, 113, 120, 131, 134, 146, 148, 161, 168, 171, 174, 184, 218, 228, 361, 374, 399, 420, 456, 476, 719, 729, 754, 763, 813, 814], "q = (1/2, 1/2, 1/2)": [52, 52, 84, 84, 104, 104, 131, 131, 147, 147, 159, 159, 170, 170, 191, 191, 228, 228, 381, 381, 404, 404, 451, 451, 743, 743, 756, 756, 809, 809], "q = (0, 1/2, 0)": [60, 60, 85, 85, 102, 102, 114, 114, 127, 127, 157, 157, 186, 186, 221, 221, 232, 232, 369, 369, 391, 391, 448, 448, 727, 727, 787, 787, 796, 796], "q = (1/2, 1/2, 0)": [69, 69, 88, 88, 106, 106, 134, 134, 140, 140, 162, 162, 172, 172, 185, 185, 222, 222, 382, 382, 402, 402, 454, 454, 742, 742, 762, 762, 808, 808], "q = (0, 1/2, 1/2)": [77, 77, 83, 83, 96, 96, 109, 109, 138, 138, 147, 147, 192, 192, 222, 222, 240, 240, 365, 365, 386, 386, 453, 453, 724, 724, 774, 774, 804, 804]}, "dispersion_cm-1": {"(ζ, 0, 0)": {"ζ = 0": [0, 0, 0, 66, 85, 87, 110, 113, 126, 141, 158, 160, 175, 180, 189, 214, 216, 252, 359, 372, 392, 420, 443, 458, 705, 739, 743, 796, 809, 815], "ζ = 1/4*": [51, 55, 62, 84, 95, 105, 114, 119, 132, 144, 152, 156, 162, 182, 191, 203, 203, 232, 366, 368, 397, 419, 447, 469, 710, 736, 742, 795, 804, 819], "ζ = 1/2": [-41, 73, 95, 97, 99, 102, 123, 135, 140, 148, 155, 160, 166, 180, 192, 196, 198, 204, 363, 372, 398, 418, 450, 478, 724, 725, 742, 787, 812, 814]}, "(0, ζ, 0)": {"ζ = 0": [0, 0, 0, 85, 87, 108, 110, 113, 126, 136, 156, 160, 162, 175, 214, 216, 229, 230, 372, 372, 392, 401, 438, 458, 725, 739, 743, 793, 796, 809], "ζ = 1/4*": [24, 47, 63, 92, 101, 103, 110, 112, 129, 131, 152, 156, 172, 192, 215, 216, 228, 233, 370, 371, 393, 396, 440, 455, 722, 738, 758, 795, 796, 804], "ζ = 1/2": [60, 60, 85, 85, 102, 102, 114, 114, 127, 127, 157, 157, 186, 186, 221, 221, 232, 232, 369, 369, 391, 391, 448, 448, 727, 727, 787, 787, 796, 796]}, "(0, 0, ζ)": {"ζ = 0": [0, 0, 0, 66, 85, 87, 110, 113, 126, 140, 158, 160, 175, 189, 207, 214, 216, 234, 359, 372, 392, 406, 458, 480, 705, 739, 743, 743, 809, 818], "ζ = 1/4*": [22, 32, 60, 61, 81, 87, 106, 121, 125, 142, 151, 159, 174, 188, 192, 213, 216, 240, 361, 371, 393, 403, 461, 478, 707, 736, 742, 745, 809, 818], "ζ = 1/2": [42, 46, 54, 68, 91, 98, 103, 121, 124, 141, 146, 166, 171, 174, 185, 212, 218, 243, 362, 370, 397, 397, 464, 476, 710, 734, 743, 746, 809, 817]}}, "density_of_states": {"bin_width_cm-1": 50, "percent_of_modes": [2, 13, 19, 16, 9, 0, 0, 11, 4, 5, 0, 0, 0, 0, 8, 6, 6], "percent_imaginary": 0.1}, "mean_frequency_cm-1": null, "zero_point_energy_meV_per_atom": null, "vibrational_entropy_J_per_K_mol_atoms": null, "isochoric_heat_capacity_J_per_K_mol_atoms": null}, "structure": {"cell": {"a": 4.469, "b": 5.476, "c": 6.55, "beta": 107.23}, "sites": [["Sr", "2e", 0.1563, 0.25, 0.2997], ["Se", "2e", 0.4326, 0.25, 0.8422], ["O", "2e", 0.8275, 0.25, 0.8899], ["O", "4f", 0.3222, 0.0103, 0.6708]], "relaxed_in": "r²SCAN", "starting_structure": "a measured one from the Crystallography Open Database"}, "ground_state": {"method": "r²SCAN", "program": "our DFT code", "energy_above_hull_meV_per_atom": 0, "magnetic_order": "none"}, "notes_on_the_results": {"notes": ["There are imaginary modes at 1 of the 10 wavevectors that were calculated. The lowest calculated mode is 41i cm⁻¹ at q = (1/2, 0, 0). It has 68% of its kinetic energy on O, 20% on Se and 12% on Sr, and moves the atoms mostly along b. O moves furthest. So the crystal would distort at 0 K, unless zero-point motion prevents it. Heat can make such a structure stable, which harmonic phonons can't show.", "The sums over the modes don't count as values, since they need every mode to be real. With every imaginary mode, which is 0.1% of all, taken as a real one of the same size, the sums over the zone give a mean frequency of 319 cm⁻¹, a zero-point energy of 59.3 meV per atom, and at 298 K an entropy of 25.6 and a heat capacity of 19.8 J/(K·mol of atoms). The lowest gap in the spectrum runs from 253 to 359 cm⁻¹."]}, "run_times": {"this_property": ["Our DFT code, r²SCAN single point, 19 runs (10 atoms, 128 k-points): 13 to 27 s each on 4 vCPUs (AMD EPYC), summing to 6.2 min.", "Our DFT code, r²SCAN single point, 89 runs: from 9 s (20 atoms, 64 k-points) to 43 s (40 atoms, 32 k-points) on 16 vCPUs, summing to 30 min.", "Our DFT code, r²SCAN DFPT permittivity and Born charges with their ground state (10 atoms, 60 k-points, further k-points of its own for the field's response): 10 s on 16 vCPUs (AMD EPYC).", "phonopy, phonon spectrum and thermal properties from given force constants (10 atoms): 3 s on 4 vCPUs (AMD EPYC).", "phonopy, phonon density of states from given force constants (10 atoms): 2 s on 4 vCPUs (AMD EPYC).", "phonopy, phonon dispersion from given force constants (10 atoms): 2 s on 4 vCPUs (AMD EPYC).", "Together these used 8.4 vCPU-hours."]}}